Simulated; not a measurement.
{"formula": "PtCu2AuZn4", "space_group": "Pmm2", "property": "optical response and colour of a metal", "method": {"name": "r²SCAN", "program": "dft", "known_error": "In our tests on 21 metals, its reflectance near 633 nm missed the measured one by 4 percentage points in the median, but by 19 to 28 in copper, TiN and AuAl₂, and in an earlier test by 38 in VN."}, "notes": ["The spectrum is that of independent particles, without local fields or spin–orbit coupling. The free electrons' damping isn't calculated, but taken as 0.1 eV. The transitions between bands are smeared by 0.1 eV, and their lifetimes, which would smooth peaks and dips, are left out.", "A reflectance is a flat surface's at normal incidence, and the colour is that of its mirror reflection in daylight. They and ε are means over polarisations. The film is free-standing and has that mean ε, and the sunlight is AM1.5G. The sphere is far smaller than the wavelength, and a value for a range is a mean over photon energy. The dip is the lowest clear local minimum from 390 to 750 nm, and its place is only rough.", "r²SCAN puts the filled d bands of Cu too high, so any transitions from them begin too low, in a true metal by some tenths of an eV.", "The lowest plasmon is taken as the first energy at which ε₁ rises through zero with an ε₂ under 2, or under 5 if that zero is sharp. The strongest peak of energy loss can lie far higher. Over 8 eV ε₁ often grazes zero, so the plasmon can be many eV wide, and another zero could have counted. Its energy hasn't been tested against measurement."], "structure": {"cell": {"a": 4.383, "b": 5.474, "c": 4.584}, "sites": [["Pt", "1a", 0, 0, 0], ["Cu", "1b", 0, 0.5, -0.0018], ["Cu", "1c", 0.5, 0, 0.6371], ["Au", "1d", 0.5, 0.5, 0.6285], ["Zn", "2g", 0, 0.2425, 0.4986], ["Zn", "2h", 0.5, 0.2454, 0.128]], "relaxed_in": "r²SCAN", "starting_structure": "a calculated one from the Open Quantum Materials Database"}, "values": {"unscreened_plasma_energy_of_free_electrons_eV": 7.64, "least_unscreened_plasma_energy_over_polarisations_eV": 6.48, "polarisation_of_plasmon_and_onset": "along a", "lowest_plasmon_eV": 11.93, "interband_onset_eV": null, "reflectance_percent": {"450 nm": 54, "550 nm": 71, "633 nm": 80, "650 nm": 82}, "permittivity_at_633_nm": {"ε1": -15, "ε2": 8.0}, "dip_in_reflectance": {"wavelength_nm": 390, "reflectance_percent": 39}, "interband_ε2": {"0.5 eV": 87, "0.75 eV": 55, "1 eV": 34, "1.25 eV": 20, "1.5 eV": 11, "2 eV": 7.2, "3 eV": 6.1, "5 eV": 6.0}, "plasmonic_quality_−ε1/ε2_at_633_nm": 1.9, "colour_CIELAB": {"L*": 88, "a*": 1, "b*": 15, "C*": 15}, "sunlight_absorbed_by_an_opaque_piece_percent": 22, "daylight_through_a_10_nm_film_percent": 40, "width_of_hyperbolic_range_eV": 0.0, "absorption_of_a_small_sphere_in_water_um2_per_um3": {"400 to 700 nm": 27, "700 to 1350 nm": 1.7}, "mean_interband_ε2_from_800_to_2500_nm": 38}, "ground_state": {"method": "r²SCAN", "program": "dft", "energy_above_hull_meV_per_atom": 5, "magnetic_order": "none"}, "notes_on_the_results": {"notes": ["The free electrons' plasma energy is 7.64 eV (8.6 along a, 6.5 along b and 7.7 along c). The plasmon is given for light polarised along a, where the crystal conducts best. With the transitions between bands, the lowest plasmon lies at 11.93 eV, where that polarisation's ε₁ rises through zero and ε₂, with the free electrons' part, is 1.9.", "Up to 8 eV, the mean ε₂ of the transitions between bands has a local peak of 9.5 at 3.6 eV. For light polarised along a, the ε₂ of the transitions between bands is already over 1 at 0.3 eV, the lowest energy that is looked at, so no onset is given. A clear window, in which it stays under 1 just above the plasmon, is looked for only where the plasmon lies under 5 eV.", "At 633 nm, by axis, ε is −17 + 4.6i along a, −14 + 8.0i along b and −14 + 11i along c. Depending on the polarisation, it reflects 89% along a, 78% along b and 74% along c, a contrast of 14 points by the unrounded values.", "Between 0.5 and 5 eV, a small sphere of it in water absorbs with its most prominent peak at 2.89 eV, where its cross-section for each volume is 46 μm² per μm³ and ε is −4.2 + 6.3i for the polarisation that absorbs most. By 5 eV that cross-section has risen further, to 87. The sphere's plasmon needs ε₁ near −3.5 and a small ε₂.", "From 2.97 eV to 3.59 eV, ε₁ is negative for one polarisation and positive for another. But to count as hyperbolic it has to be larger in size than ε₂ in both, and no such range is 0.05 eV wide. Within that stretch it comes nearest at 3.15 eV, where ε is −2.3 + 6.9i along a, 2.5 + 7.3i along b and −1.1 + 7.1i along c."]}, "run_times": {"this_property": ["r²SCAN single point with independent-particle optics (8 atoms, 560 k-points, 280-point k-mesh for the optics, 104 bands, k·p interpolation between the k-points): 86 s on 4 vCPUs (AMD EPYC)."]}}